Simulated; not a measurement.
{"formula": "Ca2Pd4P3", "space_group": "I-4m2", "property": "relaxed structure and formation energy", "method": {"name": "r²SCAN", "program": "dft", "known_error": "On compounds other than oxides and halides in our tests, it missed measured formation enthalpies by 0.06 eV per atom and volumes by 1.6% on average. Its competing phases and elements may have used one too. Put on one zero, their energies agreed within 0.13 meV per atom in nine of ten, but about one magnetic run in fifty ended in another state."}, "notes": ["A learned potential took the relaxation's first steps, and DFT finished it. No distortion of lower symmetry was looked for, except any that an order of spins or orbitals brings, so the crystal may be unstable against one.", "The hull is built from a list of measured and predicted phases of these elements, in the same method. Most of those were relaxed by a learned potential and then loosely by DFT, which in a few left the potential's cell as it was.", "In our tests the cohesive energies of 22 transition metals missed by 0.4 eV per atom on average, and a compound carries its elements' errors in proportion.", "The states at the Fermi level are averaged over about 0.1 eV.", "A label such as Pd1 counts that element's sites, in the structure's order.", "The formation energy is relative to fcc Ca, fcc Pd (ferromagnetic in r²SCAN, unlike the real metal; the moments lower that metal by about 10 meV per Pd atom) and black P (measured enthalpies usually start from red P or else from white P, which lies higher).", "Our list of phases has no other structure of this formula, so none was compared."], "values": {"formation_energy_eV_per_atom": -0.978, "energy_above_hull_meV_per_atom": 0, "cohesive_energy_eV_per_atom": 4.39, "band_gap_eV": 0.0, "states_at_fermi_level_per_eV_per_atom": 0.34, "unenhanced_sommerfeld_coefficient_mJ_per_K2_per_mol_of_atoms": 0.8, "density_g_per_cm3": 6.17, "volume_Å3_per_atom": 17.91, "magnetic_order": "none", "dimensions_of_bonding": 3, "is_polar": false, "nearest_neighbours_Å": {"Pd–P": 2.29, "Ca–P": 3.09}, "neighbours": {"Ca": "6 P (4 at 3.09 and 2 at 3.10 Å) and 8 Pd (2 at 3.18 and 6 at 3.20 Å) [CaP₆ trigonal prism]", "Pd1": "3 P (2 at 2.29 and 1 at 2.34 Å) [PdP₃ trigonal plane]", "Pd2": "4 P (2 at 2.48 and 2 at 2.50 Å), 4 Pd at 2.92 Å and 4 Ca (2 at 3.18 and 2 at 3.20 Å)", "P1": "4 Pd at 2.29 Å and 4 Ca at 3.10 Å [distorted PPd₄Ca₄ triangular dodecahedron]", "P2": "5 Pd (1 at 2.34, 2 at 2.48 and 2 at 2.50 Å) and 4 Ca at 3.09 Å"}, "lowest_mixture_of_other_formulas": [{"formula": "Ca3Pd4P4", "space_group": "Pmmm", "share_of_atoms": 0.611, "formation_energy_eV_per_atom": -1.058, "structure_is_from": "OQMD"}, {"formula": "CaPd4P2", "space_group": "Pnma", "share_of_atoms": 0.389, "formation_energy_eV_per_atom": -0.822, "structure_is_by_analogy": true}], "energy_above_that_mixture_meV_per_atom": -12}, "structure": {"cell": {"a": 4.125, "c": 18.949}, "sites": [["Ca", "4e", 0, 0, 0.1282], ["Pd", "4e", 0, 0, 0.303], ["Pd", "4f", 0, 0.5, 0.4993], ["P", "2c", 0, 0.5, 0.25], ["P", "4e", 0, 0, 0.4263]], "relaxed_in": "r²SCAN", "before_relaxation": {"source": "a calculated one, made by putting other elements into a structure from the Materials Project or the Crystallography Open Database and relaxing it with the learned potential PET-OMat", "space_group": "I-4m2", "cell": {"a": 4.137, "c": 19.123}, "sites": [["Ca", "4e", 0, 0, 0.1299], ["Pd", "4e", 0, 0, 0.304], ["Pd", "4f", 0, 0.5, 0.5011], ["P", "2c", 0, 0.5, 0.25], ["P", "4e", 0, 0, 0.4268]]}}, "notes_on_the_results": {"notes": ["Through its 6 P, Ca shares faces with 2 Ca, edges with 2 Ca and 9 Pd, and corners with 8 Ca (Ca–P–Ca 124 to 141°) and 10 Pd. Through its 3 P, Pd1 shares edges with 5 Ca, and corners with 2 Ca and 10 Pd (Pd–P–Pd 101 to 128°). Through its 4 P, Pd2 shares edges with 4 Ca and 6 Pd, and corners with 8 Ca and 4 Pd (Pd–P–Pd 124°).", "The relaxed crystal is itself among the listed phases, one built by analogy with a form of Ca₂Pt₄P₃.", "No lower state came from starting with parallel spins."]}, "run_times": {"relaxation_and_ground_state": ["The learned potential PET-MAD, first guess at the structure, which DFT may not use (9 atoms): 14 s on 4 vCPUs (AMD EPYC).", "r²SCAN single point, 5 runs (9 atoms): from 12 s (64 k-points, spin-polarised) to 22 s (576 k-points) on 4 vCPUs (AMD EPYC), summing to 84 s.", "r²SCAN relaxation (9 atoms, 243 k-points, 5 steps): 20 s on 4 vCPUs (AMD EPYC).", "r²SCAN relaxation (9 atoms, 576 k-points, 4 steps): 16 s on 16 vCPUs (Intel Xeon).", "r²SCAN single point with band energies (9 atoms, 400 k-points, bands at 157 k-points): 17 s on 16 vCPUs (AMD EPYC).", "Together these used 17 vCPU-minutes."]}}